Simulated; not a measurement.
{"formula": "LaCuBr4", "space_group": "C2/c", "property": "effective masses", "method": {"name": "r²SCAN+rVV10 without spin–orbit coupling or phonons, as the bare bands' conductivity masses, averaged over each edge's carriers at 300 K", "program": "The DFT code and BoltzTraP2 26.3.1"}, "notes": ["A carrier's mass is the harmonic mean over directions.", "The distance to the next band is the least at one k-point, among the states within 0.1 eV of the edge.", "A density-of-states mass gives the effective density of states at 300 K, and can lie under the conductivity mass where a band isn't parabolic.", "Values are capped at 50 mₑ. A heavier mass is only rough, and the interpolation's noise can make it far too light.", "Coordinates of k are in the reciprocal axes of the conventional cell.", "The remaining notes are on the crystal's structure and ground state.", "r²SCAN binds monovalent Cu in halides too weakly against divalent Cu and the metal, by 0.3 to 0.5 eV for each Cu atom in our tests against measurement. So it makes the real CuCl, CuBr and CuI unstable, and halides with less Cu too stable.", "r²SCAN+rVV10 puts Cu's and Ag's filled d levels too high, so such a compound's gap is typically 1 to 2 eV too narrow, and can close."], "caution": "Some of these results are doubtful; see the notes after them.", "values": {"electron_mass_mₑ": "over 50", "electron_masses_by_direction_mₑ": {"at 15° from the normal to the ab plane": 49, "along b": "over 50", "at 15° from a": "over 50"}, "electron_density_of_states_mass_mₑ": 36, "effective_density_of_conduction_states_at_300_K_per_cm3": 5.5e+21, "conduction_bottom_at": "Γ", "distance_to_the_next_conduction_band_eV": 0.0, "hole_mass_mₑ": 2.1, "hole_masses_by_direction_mₑ": {"at 3° from a": 1.3, "at 3° from the normal to the ab plane": 2.6, "along b": 3.2}, "hole_density_of_states_mass_mₑ": 1.9, "effective_density_of_valence_states_at_300_K_per_cm3": 6.5e+19, "valence_top_at": "Γ", "distance_to_the_next_valence_band_eV": 0.11}, "structure": {"cell": {"a": 8.178, "b": 12.959, "c": 7.753, "beta": 121.59}, "sites": [["La", "4e", 0, 0.1271, 0.25], ["Cu", "4e", 0, 0.8605, 0.25], ["Br", "8f", 0.0976, 0.2716, 0.5885], ["Br", "8f", 0.2321, 0.0392, 0.0365]], "relaxed_in": "r²SCAN+rVV10", "starting_structure": "a calculated one from the Alexandria database"}, "ground_state": {"method": "r²SCAN+rVV10", "program": "dft", "energy_above_hull_meV_per_atom": 46, "magnetic_order": "none"}, "notes_on_the_results": {"notes": ["Electrons, whose edge lies at Γ: 49.4 mₑ at 15° from the normal to the ab plane, 68 along b and 100 at 15° from a, with a harmonic mean of 67. Their density-of-states mass, with all bands and valleys, is 36.2 mₑ. At the edge's own wavevector, the next band lies 0.01 eV higher. Among the states within 0.1 eV of the edge, that vertical distance falls to zero.", "HSE06 puts the conduction bottom near k = (0, 0.27, 0), so the electrons' masses may differ from these.", "With spin–orbit coupling the conduction bottom is at a point near k = (0.5, 0, −0.25), so the electrons' masses may differ from these.", "A check of the slopes at some points suggests that the interpolation makes the electrons about 12% too heavy."], "on_the_method": {"known_error": "We have no test on bands as narrow as its electrons', whose masses depend strongly on the functional, and whose real carriers often hop as small polarons, while in our tests the holes' masses of nine semiconductors were 13% off HSE06's."}}, "run_times": {"this_property": ["r²SCAN+rVV10 single point with band energies, 5 runs (12 atoms, 3×3×3 k-mesh): from 9 s (bands at 37 k-points) to 49 s (bands at 320 k-points) on 16 vCPUs, summing to 1.9 min.", "BoltzTraP2, band interpolation and Boltzmann transport (12 atoms, 20 bands, 338 irreducible k-points): 9 s on 4 vCPUs (AMD EPYC).", "Together these used 31 vCPU-minutes."]}}